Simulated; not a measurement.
{"formula": "C5H9NO", "space_group": "P2_1/c", "property": "effective masses", "method": {"name": "r²SCAN+rVV10 without spin–orbit coupling or phonons, as the bare bands' conductivity masses, averaged over each edge's carriers at 300 K", "program": "The DFT code and BoltzTraP2 26.3.1"}, "notes": ["A carrier's mass is the harmonic mean over directions.", "The distance to the next band is the least at one k-point, among the states within 0.1 eV of the edge.", "Coordinates of k are in the reciprocal axes of the conventional cell.", "The remaining notes are on the crystal's structure and ground state.", "In a crystal of molecules, the gap in r²SCAN+rVV10 was typically 35 to 45% narrower than by G₀W₀ in our tests."], "caution": "Some of these results are doubtful; see the notes after them.", "structure": {"cell": {"a": 6.152, "b": 11.914, "c": 7.102, "beta": 111.25}, "sites": [["C", "4e", 0.0054, 0.2132, 0.1316], ["C", "4e", 0.0452, 0.6624, 0.8729], ["C", "4e", 0.1788, 0.1047, 0.631], ["C", "4e", 0.3424, 0.0904, 0.1769], ["C", "4e", 0.3663, 0.1971, 0.6929], ["H", "4e", 0.0924, 0.6414, 0.7427], ["H", "4e", 0.1544, 0.0741, 0.4801], ["H", "4e", 0.1952, 0.6432, 1.0091], ["H", "4e", 0.2247, 0.0334, 0.7339], ["H", "4e", 0.2139, 0.0284, 0.0922], ["H", "4e", 0.4186, 0.0633, 0.3352], ["H", "4e", 0.4841, 0.1905, 0.8509], ["H", "4e", 0.4829, 0.0953, 0.1178], ["H", "4e", 0.4758, 0.1969, 0.6013], ["O", "4e", 0.1356, 0.6365, 0.3875], ["N", "4e", 0.2327, 0.1991, 0.159]], "relaxed_in": "r²SCAN+rVV10", "starting_structure": "a measured one from the Crystallography Open Database"}, "values": {"electron_mass_mₑ": 2.8, "electron_masses_by_direction_mₑ": {"at 3° from c": 2.3, "along b": 3.0, "at 3° from the normal to the bc plane": 3.6}, "electron_density_of_states_mass_mₑ": 3.0, "effective_density_of_conduction_states_at_300_K_per_cm3": 1.3e+20, "conduction_bottom_at": "zone-boundary point k = (0.5, 0, 0)", "distance_to_the_next_conduction_band_eV": 0.0, "hole_mass_mₑ": 4.8, "hole_masses_by_direction_mₑ": {"at 16° from the normal to the bc plane": 2.1, "along b": 12, "at 16° from c": 17}, "hole_density_of_states_mass_mₑ": 6.1, "effective_density_of_valence_states_at_300_K_per_cm3": 3.8e+20, "valence_top_at": "Γ", "distance_to_the_next_valence_band_eV": 0.0}, "ground_state": {"method": "r²SCAN+rVV10", "program": "dft", "energy_above_hull_meV_per_atom": 107, "magnetic_order": "none"}, "notes_on_the_results": {"notes": ["The remaining notes are on the crystal's structure and ground state.", "Its volume ends 8% smaller than in the measured structure from which it began. The calculation leaves out thermal and zero-point expansion."], "on_the_method": {"known_error": "We have no test on crystals of molecules or on bands as narrow as its holes', whose masses depend strongly on the functional, and whose real carriers often hop as small polarons."}}, "run_times": {"this_property": ["r²SCAN+rVV10 single point with band energies, 6 runs (64 atoms, 24 k-points): from 8 s (bands at 44 k-points) to 50 s (bands at 288 k-points) on 16 vCPUs, summing to 2.8 min.", "BoltzTraP2, band interpolation and Boltzmann transport (64 atoms, 10 bands, 572 irreducible k-points): 33 s on 4 vCPUs (Intel Xeon).", "Together these used 46 vCPU-minutes."]}}